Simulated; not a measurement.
{"formula": "Ba2CeYO5", "space_group": "Cmc2_1", "property": "Bader charges", "method": {"name": "r²SCAN+U (U = 1 eV on Ce), with Bader's analysis of the density", "program": "our DFT code", "known_error": "In our tests on over 100 crystals, our DFT code's and VASP's mean charges of an element differed by 0.01 e in the median, and by about 0.3 e at most, in perchlorates, where our DFT code's match a calculation with all the electrons."}, "notes": ["Sites are numbered by element in the order of the structure's list, and are given only where an element's atoms differ by 0.05 e or more.", "A Bader charge is not an oxidation state: in a salt it's usually smaller, and in an alloy it also counts how the atoms share the space.", "Our own script averages the atoms' charges, and gives any maximum of the density on a bond between two like atoms of a non-metal or metalloid to those atoms.", "The remaining notes are on the crystal's structure and ground state.", "In our tests on UO₂, CeO₂ and CeF₃, the gap in r²SCAN+U was about 1 to 3 eV too narrow (against the measured gaps in Chen and Kaltsoyannis, J. Phys. Chem. C 126, 11426, 2022; Lukens et al., Chemical Science, 2023; and Itoh et al., Journal of Luminescence, 2009).", "r²SCAN+U can choose the wrong magnetic order, or give one to a crystal that really has none."], "structure": {"cell": {"a": 3.678, "b": 15.106, "c": 11.536}, "sites": [["Ba", "4a", 0, 0.1132, 0], ["Ba", "4a", 0, 0.1374, 0.4199], ["Ce", "4a", 0, 0.4744, 0.2312], ["Y", "4a", 0, 0.2252, 0.6906], ["O", "4a", 0, 0.0756, 0.6441], ["O", "4a", 0, 0.2746, 0.0604], ["O", "4a", 0, 0.3107, 0.3098], ["O", "4a", 0, 0.3719, 0.6963], ["O", "4a", 0, 0.4965, 0.9211]], "relaxed_in": "r²SCAN+U (U = 1 eV on Ce)", "starting_structure": "a calculated one from the Alexandria database"}, "values": {"mean_charges_e": {"Ba": 1.51, "Ce": 1.98, "Y": 2.17, "O": -1.43}, "charges_of_unlike_sites_e": {"O1": -1.37, "O2": -1.46, "O3": -1.47, "O4": -1.44, "O5": -1.41}, "mean_basin_volumes_Å3": {"Ba": 24.0, "Ce": 19.2, "Y": 13.1, "O": 16.0}}, "ground_state": {"method": "r²SCAN+U", "program": "our DFT code", "energy_above_hull_meV_per_atom": 96, "magnetic_order": "antiferromagnetic"}, "run_times": {"this_property": ["Our DFT code, r²SCAN+U single point with Bader charges (36 atoms, 72 k-points, spin-polarised): 3.3 min on 16 vCPUs (Intel Xeon)."]}}